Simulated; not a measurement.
{"formula": "Ti2CN", "space_group": "R-3m", "property": "optical response and colour of a metal", "method": {"name": "r²SCAN", "program": "dft", "known_error": "In our tests on 21 metals, its reflectance near 633 nm missed the measured one by 4 percentage points in the median, but by 19 to 28 in copper, TiN and AuAl₂, and in an earlier test by 38 in VN."}, "notes": ["The spectrum is that of independent particles, without local fields or spin–orbit coupling. The free electrons' damping isn't calculated, but taken as 0.1 eV. The transitions between bands are smeared by 0.1 eV, and their lifetimes, which would smooth peaks and dips, are left out.", "A reflectance is a flat surface's at normal incidence, and the colour is that of its mirror reflection in daylight. They and ε are means over polarisations. The film is free-standing and has that mean ε, and the sunlight is AM1.5G. The sphere is far smaller than the wavelength, and a value for a range is a mean over photon energy. The dip is the lowest clear local minimum from 390 to 750 nm, and its place is only rough.", "The lowest plasmon is taken as the first energy at which ε₁ rises through zero with an ε₂ under 2, or under 5 if that zero is sharp. The strongest peak of energy loss can lie far higher. Over 8 eV ε₁ often grazes zero, so the plasmon can be many eV wide, and another zero could have counted. Its energy hasn't been tested against measurement."], "caution": "The crystal's structure or ground state is in some doubt; see the notes after the results.", "values": {"unscreened_plasma_energy_of_free_electrons_eV": 6.32, "least_unscreened_plasma_energy_over_polarisations_eV": 6.14, "polarisation_of_plasmon_and_onset": "none, as they are those of the mean ε", "lowest_plasmon_eV": 12.21, "interband_onset_eV": null, "reflectance_percent": {"450 nm": 35, "550 nm": 29, "633 nm": 28, "650 nm": 28}, "permittivity_at_633_nm": {"ε1": 3.2, "ε2": 6.1}, "dip_in_reflectance": {"wavelength_nm": 630, "reflectance_percent": 28}, "interband_ε2": {"0.5 eV": 6.5, "0.75 eV": 5.2, "1 eV": 4.9, "1.25 eV": 4.2, "1.5 eV": 4.4, "2 eV": 5.7, "3 eV": 12, "5 eV": 9.4}, "colour_CIELAB": {"L*": 61, "a*": 1, "b*": -8, "C*": 8}, "sunlight_absorbed_by_an_opaque_piece_percent": 47, "daylight_through_a_10_nm_film_percent": 51, "width_of_hyperbolic_range_eV": 0.0, "absorption_of_a_small_sphere_in_water_um2_per_um3": {"400 to 700 nm": 13, "700 to 1350 nm": 14}, "mean_interband_ε2_from_800_to_2500_nm": 4.8}, "structure": {"cell": {"a": 3.023, "c": 14.855}, "sites": [["Ti", "6c", 0, 0, 0.2508], ["C", "3a", 0, 0, 0], ["N", "3b", 0, 0, 0.5]], "relaxed_in": "r²SCAN", "starting_structure": "a calculated one from the Materials Project"}, "ground_state": {"method": "r²SCAN", "program": "dft", "energy_above_hull_meV_per_atom": 8, "magnetic_order": "none"}, "notes_on_the_results": {"notes": ["The free electrons' plasma energy is 6.32 eV (6.4 across c and 6.1 along c). The mean ε₁ first rises through zero at 1.71 eV, but with an ε₂ of 5.8 that is too damped to count as a plasmon. The lowest zero that is sharp, or has little loss, is the plasmon at 12.21 eV.", "Up to 8 eV, the mean ε₂ of the transitions between bands has local peaks of 14 at 3.3 eV and 11 at 5.8 eV. It is already over 1 at 0.3 eV, the lowest energy that is looked at, so no onset is given. A clear window, in which it stays under 1 just above the plasmon, is looked for only where the plasmon lies under 5 eV.", "Between 0.5 and 5 eV, a small sphere of it in water absorbs with its most prominent peak at 1.56 eV, where its cross-section for each volume is 30 μm² per μm³ and ε is −3.3 + 5.2i for the polarisation that absorbs most. By 5 eV that cross-section has risen further, to 38. The sphere's plasmon needs ε₁ near −3.5 and a small ε₂.", "From 5.89 eV to 6.20 eV, ε₁ is negative for one polarisation and positive for another, and that is the widest of several such stretches. But to count as hyperbolic it has to be larger in size than ε₂ in both, and no such range is 0.05 eV wide. Within that stretch it comes nearest at 6.01 eV, where ε is −0.59 + 10i across c and 0.52 + 9.6i along c.", "The remaining notes are on the crystal's structure and ground state.", "The crystal lies 8 meV per atom above another structure of this formula, one from our own calculations in space group I4_1/amd."]}, "run_times": {"this_property": ["r²SCAN single point with independent-particle optics (4 atoms, 1,372 k-points, 25 empty bands): 23 min on 4 vCPUs (AMD EPYC)."]}}